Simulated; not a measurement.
{"formula": "Y2TiRh4As3", "space_group": "P-4m2", "property": "electric field gradients and quadrupole couplings", "method": {"name": "r²SCAN", "program": "dft", "known_error": "In our tests on 74 crystals, 83 quadrupole couplings of various elements lay typically 10% from the measured ones, and within 25% four times in five, though small ones can be far off."}, "notes": ["The gradients are for atoms at rest. Vzz is the tensor's principal value of largest size. A coupling is the size of eQVzz/h, for the isotope's tabulated quadrupole moment Q (Stone, IAEA, INDC(NDS)-0833, 2021). A site's number counts its element's sites in the structure's order."], "caution": "Some of these results are doubtful; see the notes after them.", "values": {"sites": {"Y": {"Vzz_1e21_V_per_m2": -2.28, "asymmetry": 0.07}, "Ti": {"Vzz_1e21_V_per_m2": 0.37, "asymmetry": 0.0, "isotope": "49Ti", "quadrupole_coupling_size_MHz": 2.22, "highest_NQR_line_MHz": 0.475}, "Rh1": {"Vzz_1e21_V_per_m2": -3.57, "asymmetry": 0.0}, "Rh2": {"Vzz_1e21_V_per_m2": -1.18, "asymmetry": 0.0}, "Rh3": {"Vzz_1e21_V_per_m2": 13.6, "asymmetry": 0.27}, "As1": {"Vzz_1e21_V_per_m2": 6.55, "asymmetry": 0.0, "Vzz_axis": "along c", "isotope": "75As", "quadrupole_coupling_size_MHz": 49.3, "highest_NQR_line_MHz": 24.6}, "As2": {"Vzz_1e21_V_per_m2": -4.16, "asymmetry": 0.08, "Vzz_axis": "along c (towards a neighbouring Rh)", "isotope": "75As", "quadrupole_coupling_size_MHz": 31.3, "highest_NQR_line_MHz": 15.7}}}, "structure": {"cell": {"a": 4.025, "c": 10.818}, "sites": [["Y", "2g", 0, 0.5, 0.2692], ["Ti", "1a", 0, 0, 0], ["Rh", "1c", 0.5, 0.5, 0.5], ["Rh", "1d", 0, 0, 0.5], ["Rh", "2g", 0, 0.5, 0.861], ["As", "1b", 0.5, 0.5, 0], ["As", "2g", 0, 0.5, 0.6385]], "relaxed_in": "r²SCAN", "starting_structure": "a calculated one from the Alexandria database"}, "ground_state": {"method": "r²SCAN", "program": "dft", "energy_above_hull_meV_per_atom": 103, "magnetic_order": "none"}, "notes_on_the_results": {"notes": ["By Löwdin's projections, As1's p orbital along the axis of Vzz holds 1.23 electrons, and the two across it 1.30 each on average; As2's p orbital along the axis of Vzz holds 1.24 electrons, and the two across it 1.22 each on average. These counts move charge from anions to cations, so they compare only between sites with like neighbours, and to about 0.03 electron. In our tests an imbalance of under 0.2 electron followed the gradient poorly.", "At Y, Ti, Rh1, Rh2 and Rh3, a coarser mesh of k-points may change the gradient by up to a quarter, or by 0.04 × 10²¹ V/m² where it is small."]}, "run_times": {"this_property": ["r²SCAN single point with electric field gradients (10 atoms, 2,250 k-points): 36 s on 16 vCPUs (Intel Xeon).", "r²SCAN single point with electric field gradients (10 atoms, 1,024 k-points): 67 s on 4 vCPUs (Intel Xeon).", "r²SCAN single point (10 atoms, 486 k-points): 48 s on 4 vCPUs (Intel Xeon).", "Together these used 17 vCPU-minutes."]}}